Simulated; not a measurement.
{"formula": "Ba3SrPt", "space_group": "C2/m", "property": "magnetic ground state among collinear orders", "method": {"name": "r²SCAN+rVV10", "program": "dft", "known_error": "On metals with no moment on V to Ni or in an f shell in our tests, it told rightly whether a magnet has a net moment or is an antiferromagnet in 4 of 7, gave moments to 7 of 18 that have no magnetic order, and made weak magnets' moments several times too large. Its competing phases and elements may have used any of our builds. Put on one zero, their energies agreed within 0.13 meV per atom in nine of ten, but about one magnetic run in fifty ended in another state."}, "notes": ["The values with spin–orbit coupling rest on a further run, with no atom moved and the spins started along c. All the others leave it out.", "The polarisation is averaged over about 0.1 eV.", "r²SCAN+rVV10 can give a metal moments that are too large, or that the real one lacks, and can choose the wrong order."], "caution": "Some of these results are doubtful; see the notes after them.", "values": {"magnetic_order": "ferromagnetic", "kind_of_order_is_decided_in_this_method": false, "net_moment_μB_per_formula_unit": 0.41, "magnetisation_T": 0.019, "spin_polarisation_at_fermi_level_percent": 22, "with_spin_orbit": {"net_spin_moment_μB_per_formula_unit": 0.41}, "without_it_on_the_same_k_points": {"net_spin_moment_μB_per_formula_unit": 0.4}, "list_of_orders": [{"order": "parallel spins", "energy_meV_per_magnetic_atom": 0}, {"order": "no moments", "energy_meV_per_magnetic_atom": 37}]}, "structure": {"cell": {"a": 15.127, "b": 9.167, "c": 7.597, "beta": 105.23}, "sites": [["Ba", "4i", 0.1319, 0, 0.7563], ["Ba", "8j", 0.1127, 0.252, 0.2314], ["Sr", "4i", 0.3749, 0, 0.2504], ["Pt", "2a", 0, 0, 0], ["Pt", "2b", 0, 0.5, 0]], "relaxed_in": "r²SCAN+rVV10", "starting_structure": "a calculated one from the Alexandria database"}, "ground_state": {"method": "r²SCAN+rVV10", "program": "dft", "energy_above_hull_meV_per_atom": 0}, "notes_on_the_results": {"notes": ["By their coarse meshes of k-points, the list's energies can be several meV off.", "The crystal's relaxation moved far from the starting structure.", "The magnetic order is undecided, since no order with opposed spins was tried. The values are for parallel spins. The moment lies between the atoms.", "This is the lowest state found from two collinear starts. The list's distances and energies, per Pt, are from rougher runs with fewer k-points, on the structure relaxed from parallel spins. With the two compared states relaxed and with the full k-points, the best other state lies 34 meV per Pt higher. Most of the moment lies outside the spheres of the atoms that count as magnetic, so these energies aren't couplings between those atoms' spins."]}}